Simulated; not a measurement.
{"formula": "CsRb3Cr2O8", "space_group": "P-3m1", "property": "band gap", "method": {"name": "HSE06, without phonons or spin–orbit coupling, but for the values that name the coupling", "program": "dft", "known_error": "We have no test on chromates, and in our tests on 35 oxides of other early transition metals with wide gaps, HSE06 lay 1.0 eV above the measured edge of absorption on average."}, "notes": ["The chromate ion also absorbs light below this gap, by an excitation within the ion, so the gap is no edge of absorption.", "HSE06's band edges were sought on its k-mesh, at points where the ground state's bands lie at or near their edges, and where its own levels pointed to a narrower gap. So a place that symmetry doesn't fix is usually taken from those bands, and is only rough.", "Coordinates of k are in the reciprocal axes of the conventional cell."], "structure": {"cell": {"a": 6.09, "c": 9.133}, "sites": [["Cs", "1a", 0, 0, 0], ["Rb", "1b", 0, 0, 0.5], ["Rb", "2d", "1/3", "2/3", 0.227], ["Cr", "2d", "1/3", "2/3", 0.6972], ["O", "2d", "1/3", "2/3", 0.5192], ["O", "6i", 0.1862, 0.8138, 0.7579]], "relaxed_in": "r²SCAN", "starting_structure": "a calculated one from the Alexandria database"}, "values": {"band_gap_eV": 4.53, "gap_type": "indirect", "valence_top_at": "Γ", "conduction_bottom_at": "M", "least_direct_gap_eV": 4.63, "least_direct_gap_at": "near k = (0.44, 0, 0.16)", "band_gap_with_spin_orbit_eV": 4.51}, "ground_state": {"method": "r²SCAN", "program": "dft", "energy_above_hull_meV_per_atom": 54, "band_gap_eV": 3.37, "magnetic_order": "none"}, "notes_on_the_results": {"notes": ["The gap with spin–orbit coupling is HSE06's, less the 0.02 eV that the coupling takes from the gap in r²SCAN on this structure."]}, "run_times": {"this_property": ["HSE06 single point with band energies (14 atoms, 18 k-points, bands at 4 k-points): 8 s on 16 vCPUs (AMD EPYC).", "r²SCAN+SOC single point with band energies (14 atoms, 36 k-points, with a search for the band edges over many further k-points): 13 s on 16 vCPUs (Intel Xeon).", "Together these used 5.6 vCPU-minutes.", "Of these, the runs added for a study of the band edges with spin–orbit coupling (methods run: r²SCAN+SOC) used 3.5 vCPU-minutes.", "A calculation may also rest on runs that weren't added for it."]}}